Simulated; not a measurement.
{"formula": "Sr2RhIr2", "space_group": "Immm", "property": "electron–phonon coupling and superconductivity", "method": {"name": "An attempt at harmonic phonons and their coupling to the electrons by linear response in r²SCAN, without spin–orbit coupling, and then at the isotropic Eliashberg equations, with an assumed μ* of 0.13, the conventional value (arXiv:cond-mat/9604124), which we take at the phonons' root mean square energy", "program": "dft", "known_error": "In our tests on 39 superconductors it gave 0.3 to 5.5 times the measured transition temperature, and typically 1.3 times, on 20 its λ was typically 1.5 times the value inferred from experiment, and a few metals that hardly superconduct, or don't, got transitions of up to 12 K."}, "notes": ["The remaining notes are on the crystal's structure and ground state.", "The magnetic orders were compared without spin–orbit coupling, which is strong on Rh, and can change which is lowest.", "r²SCAN can give a metal moments that are too large, or that the real one lacks, and can choose the wrong order."], "caution": "Some of these results are doubtful; see the notes after them.", "values": {"electron_phonon_coupling_lambda": null, "superconducting_temperature_K": null}, "structure": {"cell": {"a": 4.705, "b": 4.959, "c": 9.701}, "sites": [["Sr", "4i", 0, 0, 0.3078], ["Rh", "2b", 0, 0.5, 0.5], ["Ir", "4g", 0, 0.2536, 0]], "relaxed_in": "r²SCAN", "starting_structure": "a calculated one from the Alexandria database"}, "ground_state": {"method": "r²SCAN", "program": "dft", "energy_above_hull_meV_per_atom": 13, "magnetic_order": "antiferromagnetic"}, "notes_on_the_results": {"notes": ["No value is given. The ground state has moments, which a run in PBEsol didn't keep, and this calculation is of the crystal without them.", "The run's numbers follow all the same. They may be far off.", "The DFT code relaxed the crystal again in r²SCAN, where its volume is 0.2% smaller. Linear response gave its harmonic phonons and their coupling to the electrons, on a mesh that stands for a supercell 14 Å wide. The electrons' smearing of 0.4 eV, with which the phonons were calculated, can hide a weak charge-density wave. For the sums over the Fermi surface, the phonons and their coupling were interpolated onto a much denser mesh.", "Coupling: λ = 0.54, with 1.01 states per eV per atom at r²SCAN's Fermi level. The density of states is averaged over much less than 0.1 eV, and a mean over that range differs from it. The phonons that couple have a logarithmic mean of 10.4 meV and a root mean square of 12.2 meV, so λ⟨ω²⟩ = 79 meV². That product goes inversely as the mass of the atoms that move, so it weighs light atoms most, and compares the strength of scattering only between crystals of like masses. The highest phonon is 29.7 meV.", "Phonons under 10.1 meV give half of λ. By wavevector, the 38% of the zone that couples most strongly gives half. The three lowest of the 15 branches give 41%. By the atoms that move, Sr gives 0.15, Rh gives 0.11 and Ir gives 0.27.", "Transition: the isotropic Eliashberg equations give 1.1 K with an assumed repulsion of μ* = 0.13 at the phonons' root mean square energy, 1.8 K with 0.10 and 0.62 K with 0.16. McMillan's formula gives 1.2 K, and Allen and Dynes's 1.3 K.", "The anisotropic equations, which let the gap vary over the Fermi surface as it can in a clean crystal, and follow the density of states away from the Fermi level, give 2.2 K. At a quarter of that temperature, the middle 90% of the states at the Fermi level have gaps of 0.16 to 0.46 meV, a spread of 113% of their mean.", "The coupling makes the electrons 1 + λ = 1.54 times as heavy, and with that their heat capacity over the temperature is γ = 18.24 mJ/(mol K²) per formula unit. The bands alone give a plasma energy of E = 5.5 eV and a Fermi speed of v = 0.51 × 10⁶ m/s, in the mean over directions. Without defects, the London penetration depth is then ħc√(1 + λ)/E = 44 nm. Mitrović's fit gives a superconducting gap of Δ = 0.168 meV for the isotropic transition, and so a coherence length of ħv/(πΔ(1 + λ)) = 415 nm.", "With an eighth of the points on the mesh for the Fermi surface, λ comes out 3% higher, and the transition 0.1 K higher. The full mesh's density of states is within 3% of the converged one. The phonons' own mesh wasn't refined. At q = (0, 0.5, 0.5) and q = (0.5, 0, 0.5) in the reciprocal axes of the cell that is given, where a distortion would double the primitive cell, the phonons are merely interpolated, so an instability there could be missed.", "The Fermi level lies on a narrow peak, where the density of states is 38% above its mean over about 0.2 eV either way. The smeared phonons don't feel that peak, and scattering would wash it out, so λ may be too high. Spin fluctuations are left out, and if they are strong here they would lower the transition, or remove it. Spin–orbit coupling is left out, which may matter with Ir."]}, "run_times": {"this_property": ["r²SCAN single point, 2 runs (5 atoms): 5 s (75 k-points) and 18 s (864 k-points) on 4 vCPUs (Intel Xeon).", "r²SCAN relaxation (5 atoms, 320 k-points, 5 steps): 15 s on 4 vCPUs (Intel Xeon).", "r²SCAN relaxation (5 atoms, 864 k-points, 4 steps): 13 s on 16 vCPUs (Intel Xeon).", "r²SCAN DFPT electron–phonon coupling with its ground state, Boltzmann resistivity and Eliashberg equations (5 atoms, 128 k-points, 16-point q-mesh, 3,456-point fine k- and q-mesh): 2.1 h on 16 vCPUs (Intel Xeon).", "Together these used 33 vCPU-hours."]}}